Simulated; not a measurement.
{"formula": "C7H9N3S", "space_group": "P2_1/c", "property": "effective masses", "method": {"name": "r²SCAN+rVV10 without spin–orbit coupling or phonons, as the bare bands' conductivity masses, averaged over each edge's carriers at 300 K", "program": "The DFT code and BoltzTraP2 26.3.1"}, "notes": ["A carrier's mass is the harmonic mean over directions.", "The distance to the next band is the least at one k-point, among the states within 0.1 eV of the edge.", "Values are capped at 50 mₑ. A heavier mass is only rough, and the interpolation's noise can make it far too light.", "Coordinates of k are in the reciprocal axes of the conventional cell.", "The remaining notes are on the crystal's structure and ground state.", "In a crystal of molecules, the gap in r²SCAN+rVV10 was typically 35 to 45% narrower than by G₀W₀ in our tests."], "caution": "Some of these results are doubtful; see the notes after them.", "values": {"electron_mass_mₑ": 2.4, "electron_masses_by_direction_mₑ": {"along b": 1.1, "at 5° from a": 5.4, "at 5° from the normal to the ab plane": 6.8}, "electron_density_of_states_mass_mₑ": 3.5, "effective_density_of_conduction_states_at_300_K_per_cm3": 1.7e+20, "conduction_bottom_at": "near k = (0.26, 0, 0.32)", "distance_to_the_next_conduction_band_eV": 0.0, "hole_mass_mₑ": 7.5, "hole_masses_by_direction_mₑ": {"along c": 3.5, "along b": 9.4, "along a": "over 50"}, "hole_density_of_states_mass_mₑ": 9.1, "effective_density_of_valence_states_at_300_K_per_cm3": 6.9e+20, "valence_top_at": "near k = (0, 0.33, 0)", "distance_to_the_next_valence_band_eV": 0.0}, "structure": {"cell": {"a": 11.67, "b": 5.447, "c": 12.202, "beta": 89.13}, "sites": [["C", "4e", 0.0772, 0.1099, 0.1686], ["C", "4e", 0.0849, 0.2153, 0.5855], ["C", "4e", 0.1396, 0.138, 0.2638], ["C", "4e", 0.1548, 0.0108, 0.5985], ["C", "4e", 0.2102, 0.1575, 0.776], ["C", "4e", 0.2174, 0.5187, 0.1936], ["C", "4e", 0.3529, 0.2304, 0.4132], ["H", "4e", 0.0226, 0.5495, 0.6603], ["H", "4e", 0.0371, 0.2388, 0.5107], ["H", "4e", 0.1336, 0.0028, 0.3288], ["H", "4e", 0.163, 0.6262, 0.0343], ["H", "4e", 0.2725, 0.6764, 0.2048], ["H", "4e", 0.2654, 0.5432, 0.4131], ["H", "4e", 0.3284, 0.0576, 0.1419], ["H", "4e", 0.4186, 0.6242, 0.5783], ["H", "4e", 0.4576, 0.1876, 0.545], ["N", "4e", 0.2713, 0.1211, 0.8737], ["N", "4e", 0.3539, 0.5024, 0.5662], ["N", "4e", 0.3991, 0.1993, 0.0082], ["S", "4e", 0.4023, 0.5238, 0.8477]], "relaxed_in": "r²SCAN+rVV10", "starting_structure": "a measured one from the Crystallography Open Database"}, "ground_state": {"method": "r²SCAN+rVV10", "program": "dft", "energy_above_hull_meV_per_atom": 206, "magnetic_order": "none"}, "notes_on_the_results": {"notes": ["Holes, whose edge lies at a point near k = (0, 0.33, 0): 3.47 mₑ along c, 9.40 along b and 180 along a, with a harmonic mean of 7.49. Their density-of-states mass, with all bands and valleys, is 9.08 mₑ. At the edge's own wavevector, the next band lies 0.11 eV lower. Among the states within 0.1 eV of the edge, that vertical distance falls to zero."], "on_the_method": {"known_error": "We have no test on crystals of molecules or on bands as narrow as its holes', whose masses depend strongly on the functional, and whose real carriers often hop as small polarons."}}, "run_times": {"this_property": ["r²SCAN+rVV10 single point with band energies, 7 runs (80 atoms, 12 k-points): from 21 s (bands at 2 k-points) to 3.4 min (bands at 253 k-points) on 16 vCPUs (Intel Xeon), summing to 14 min.", "BoltzTraP2, band interpolation and Boltzmann transport (80 atoms, 14 bands, 465 irreducible k-points): 13 s on 4 vCPUs (AMD EPYC).", "Together these used 3.6 vCPU-hours."]}}